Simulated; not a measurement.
{"series": "Ions by the loss of NH2 from Si(NH2)2X2, in the gas", "what_changes": "the ligand X", "about": "These values are gathered from the members' own records, and the series may have further members that aren't given here. A pair of members is compared in the methods that have both. The methods disagree on it if two put it in opposite orders, each by more than any stated margin, and it's otherwise too close to tell if one is within that margin. Signs are counted likewise. A percentage is null where the mean size is within the margin. Agreement between methods doesn't show that they're right.", "quantities": [{"quantity": "the threshold at 0 K of dissociative attachment, with the electron on what is lost, in eV", "methods_and_checks": ["A threshold is the least energy that an electron has to bring for the parts at rest, with no barrier or resonance calculated, and a negative one means that the step gives out energy. Single points in PySCF, in a triple-zeta basis with diffuse functions (quadruple zeta for CCSD(T)), on ωB97X-D3(BJ) structures, with a shared spin–orbit shift and, unless the value is vertical, zero-point energy. A member may never have been made. Each ion has the lowest form that any start reached. Other isomers weren't searched for, and may lie lower. Thresholds of attachment aren't checked against measurements."], "members": [{"member": "e⁻ + SiH2(NH2)2 → SiH2(NH2) + NH2⁻ (X = H)", "ωB97M-V": 3.93, "PBE0-D3(BJ)": 3.82, "r²SCAN-D4": 3.71, "B2GP-PLYP-D3(BJ)": 3.86, "CCSD(T)": 3.84}, {"member": "e⁻ + SiMe2(NH2)2 → SiMe2(NH2) + NH2⁻ (X = Me)", "ωB97M-V": 4.08, "PBE0-D3(BJ)": 3.93, "r²SCAN-D4": 3.84, "B2GP-PLYP-D3(BJ)": 3.97, "CCSD(T)": 3.97}, {"member": "e⁻ + SiF2(NH2)2 → SiF2(NH2) + NH2⁻ (X = F)", "ωB97M-V": 4.43, "PBE0-D3(BJ)": 4.29, "r²SCAN-D4": 4.19, "B2GP-PLYP-D3(BJ)": 4.33, "CCSD(T)": 4.34}, {"member": "e⁻ + SiCl2(NH2)2 → SiCl2(NH2) + NH2⁻ (X = Cl)", "ωB97M-V": 4.15, "PBE0-D3(BJ)": 4.02, "r²SCAN-D4": 3.9, "B2GP-PLYP-D3(BJ)": 4.05, "CCSD(T)": 4.06}], "agreement": {"margin": 0.05, "all methods": {"on_each_member's_sign": {"agree": 4, "disagree": 0}, "on_each_pair's_order": {"agree": 6, "disagree": 0}}, "PBE0-D3(BJ) against ωB97M-V": {"on_each_member's_sign": {"agree": 4, "disagree": 0}, "on_each_pair's_order": {"agree": 6, "disagree": 0}, "mean_difference": -0.133, "mean_absolute_difference_as_percent_of_the_mean_size": 3.2, "mean_absolute_difference_in_changes_between_members_as_percent_of_their_mean_size": 8.3}, "r²SCAN-D4 against ωB97M-V": {"on_each_member's_sign": {"agree": 4, "disagree": 0}, "on_each_pair's_order": {"agree": 6, "disagree": 0}, "mean_difference": -0.238, "mean_absolute_difference_as_percent_of_the_mean_size": 5.7, "mean_absolute_difference_in_changes_between_members_as_percent_of_their_mean_size": 5.7}, "B2GP-PLYP-D3(BJ) against ωB97M-V": {"on_each_member's_sign": {"agree": 4, "disagree": 0}, "on_each_pair's_order": {"agree": 6, "disagree": 0}, "mean_difference": -0.095, "mean_absolute_difference_as_percent_of_the_mean_size": 2.3, "mean_absolute_difference_in_changes_between_members_as_percent_of_their_mean_size": 7.6}, "CCSD(T) against ωB97M-V": {"on_each_member's_sign": {"agree": 4, "disagree": 0}, "on_each_pair's_order": {"agree": 6, "disagree": 0}, "mean_difference": -0.095, "mean_absolute_difference_as_percent_of_the_mean_size": 2.3, "mean_absolute_difference_in_changes_between_members_as_percent_of_their_mean_size": 3.8}}}, {"quantity": "the threshold at 0 K of dissociative ionisation, in eV", "methods_and_checks": ["A threshold is the least energy that an electron has to bring for the parts at rest, with no barrier or resonance calculated, and a negative one means that the step gives out energy. Single points in PySCF, in a triple-zeta basis with diffuse functions (quadruple zeta for CCSD(T)), on ωB97X-D3(BJ) structures, with a shared spin–orbit shift and, unless the value is vertical, zero-point energy. A member may never have been made. Each ion has the lowest form that any start reached. Other isomers weren't searched for, and may lie lower. The check that follows covers only the members that are marked as within it. On 16 measured thresholds of dissociative ionisation (of halomethanes, three hydrides and three carbonyls), ωB97M-V is off by a mean of 0.25 eV (2.1%), which passes the limit of 3% that was set beforehand, as do its trends."], "members": [{"member": "e⁻ + SiH2(NH2)2 → SiH2(NH2)⁺ + NH2 + 2 e⁻ (X = H)", "ωB97M-V": 11.18, "PBE0-D3(BJ)": 11.15, "r²SCAN-D4": 11.1, "B2GP-PLYP-D3(BJ)": 11.13, "CCSD(T)": 11.22}, {"member": "e⁻ + SiMe2(NH2)2 → SiMe2(NH2)⁺ + NH2 + 2 e⁻ (X = Me)", "ωB97M-V": 10.3, "PBE0-D3(BJ)": 10.21, "r²SCAN-D4": 10.15, "B2GP-PLYP-D3(BJ)": 10.26, "CCSD(T)": 10.4}, {"member": "e⁻ + SiF2(NH2)2 → SiF2(NH2)⁺ + NH2 + 2 e⁻ (X = F)", "ωB97M-V": 12.53, "PBE0-D3(BJ)": 12.49, "r²SCAN-D4": 12.4, "B2GP-PLYP-D3(BJ)": 12.5, "CCSD(T)": 12.58}, {"member": "e⁻ + SiCl2(NH2)2 → SiCl2(NH2)⁺ + NH2 + 2 e⁻ (X = Cl)", "ωB97M-V": 11.7, "PBE0-D3(BJ)": 11.64, "r²SCAN-D4": 11.55, "B2GP-PLYP-D3(BJ)": 11.65, "CCSD(T)": 11.75}], "agreement": {"margin": 0.05, "all methods": {"on_each_member's_sign": {"agree": 4, "disagree": 0}, "on_each_pair's_order": {"agree": 6, "disagree": 0}}, "PBE0-D3(BJ) against ωB97M-V": {"on_each_member's_sign": {"agree": 4, "disagree": 0}, "on_each_pair's_order": {"agree": 6, "disagree": 0}, "mean_difference": -0.055, "mean_absolute_difference_as_percent_of_the_mean_size": 0.5, "mean_absolute_difference_in_changes_between_members_as_percent_of_their_mean_size": 2.8}, "r²SCAN-D4 against ωB97M-V": {"on_each_member's_sign": {"agree": 4, "disagree": 0}, "on_each_pair's_order": {"agree": 6, "disagree": 0}, "mean_difference": -0.127, "mean_absolute_difference_as_percent_of_the_mean_size": 1.1, "mean_absolute_difference_in_changes_between_members_as_percent_of_their_mean_size": 3.2}, "B2GP-PLYP-D3(BJ) against ωB97M-V": {"on_each_member's_sign": {"agree": 4, "disagree": 0}, "on_each_pair's_order": {"agree": 6, "disagree": 0}, "mean_difference": -0.0425, "mean_absolute_difference_as_percent_of_the_mean_size": 0.4, "mean_absolute_difference_in_changes_between_members_as_percent_of_their_mean_size": 1.0}, "CCSD(T) against ωB97M-V": {"on_each_member's_sign": {"agree": 4, "disagree": 0}, "on_each_pair's_order": {"agree": 6, "disagree": 0}, "mean_difference": 0.06, "mean_absolute_difference_as_percent_of_the_mean_size": 0.5, "mean_absolute_difference_in_changes_between_members_as_percent_of_their_mean_size": 2.5}}}, {"quantity": "the threshold at 0 K of dissociative attachment, with the electron on what remains, in eV", "methods_and_checks": ["A threshold is the least energy that an electron has to bring for the parts at rest, with no barrier or resonance calculated, and a negative one means that the step gives out energy. Single points in PySCF, in a triple-zeta basis with diffuse functions (quadruple zeta for CCSD(T)), on ωB97X-D3(BJ) structures, with a shared spin–orbit shift and, unless the value is vertical, zero-point energy. A member may never have been made. Each ion has the lowest form that any start reached. Other isomers weren't searched for, and may lie lower. Thresholds of attachment aren't checked against measurements."], "members": [{"member": "e⁻ + SiH2(NH2)2 → SiH2(NH2)⁻ + NH2 (X = H)", "ωB97M-V": 3.57, "PBE0-D3(BJ)": 3.49, "r²SCAN-D4": 3.44, "B2GP-PLYP-D3(BJ)": 3.66, "CCSD(T)": 3.57}, {"member": "e⁻ + SiMe2(NH2)2 → SiMe2(NH2)⁻ + NH2 (X = Me)", "ωB97M-V": 3.92, "PBE0-D3(BJ)": 3.85, "r²SCAN-D4": 3.8, "B2GP-PLYP-D3(BJ)": 3.94, "CCSD(T)": 3.87}, {"member": "e⁻ + SiF2(NH2)2 → SiF2(NH2)⁻ + NH2 (X = F)", "ωB97M-V": 3.28, "PBE0-D3(BJ)": 3.26, "r²SCAN-D4": 3.26, "B2GP-PLYP-D3(BJ)": 3.36, "CCSD(T)": 3.35}, {"member": "e⁻ + SiCl2(NH2)2 → SiCl2(NH2)⁻ + NH2 (X = Cl)", "ωB97M-V": 2.48, "PBE0-D3(BJ)": 2.46, "r²SCAN-D4": 2.43, "B2GP-PLYP-D3(BJ)": 2.53, "CCSD(T)": 2.53}], "agreement": {"margin": 0.05, "all methods": {"on_each_member's_sign": {"agree": 4, "disagree": 0}, "on_each_pair's_order": {"agree": 6, "disagree": 0}}, "PBE0-D3(BJ) against ωB97M-V": {"on_each_member's_sign": {"agree": 4, "disagree": 0}, "on_each_pair's_order": {"agree": 6, "disagree": 0}, "mean_difference": -0.0475, "mean_absolute_difference_as_percent_of_the_mean_size": 1.4, "mean_absolute_difference_in_changes_between_members_as_percent_of_their_mean_size": 5.0}, "r²SCAN-D4 against ωB97M-V": {"on_each_member's_sign": {"agree": 4, "disagree": 0}, "on_each_pair's_order": {"agree": 6, "disagree": 0}, "mean_difference": -0.08, "mean_absolute_difference_as_percent_of_the_mean_size": 2.4, "mean_absolute_difference_in_changes_between_members_as_percent_of_their_mean_size": 8.7}, "B2GP-PLYP-D3(BJ) against ωB97M-V": {"on_each_member's_sign": {"agree": 4, "disagree": 0}, "on_each_pair's_order": {"agree": 6, "disagree": 0}, "mean_difference": 0.06, "mean_absolute_difference_as_percent_of_the_mean_size": 1.8, "mean_absolute_difference_in_changes_between_members_as_percent_of_their_mean_size": 5.2}, "CCSD(T) against ωB97M-V": {"on_each_member's_sign": {"agree": 4, "disagree": 0}, "on_each_pair's_order": {"agree": 6, "disagree": 0}, "mean_difference": 0.0175, "mean_absolute_difference_as_percent_of_the_mean_size": 1.3, "mean_absolute_difference_in_changes_between_members_as_percent_of_their_mean_size": 8.9}}}]}